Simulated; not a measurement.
{"formula": "Na5Li3Br8", "space_group": "R-3m", "property": "effective masses", "method": {"name": "r²SCAN without spin–orbit coupling or phonons, as the bare bands' conductivity masses, averaged over each edge's carriers at 300 K", "program": "The DFT code and BoltzTraP2 26.3.1", "known_error": "In our tests against HSE06 with spin–orbit coupling, r²SCAN's mean masses were 8% off for the electrons of 12 semiconductors and 13% off for the holes of nine, which were mostly too light."}, "notes": ["A carrier's mass is the harmonic mean over directions.", "The distance to the next band is the least at one k-point, among the states within 0.1 eV of the edge.", "Spin–orbit coupling splits a degenerate valence top, and can make the holes' density-of-states mass lighter.", "The remaining notes are on the crystal's structure and ground state.", "The gap of a halide in r²SCAN is typically 25 to 35% too narrow, by our tests."], "values": {"electron_mass_mₑ": 0.35, "electron_masses_by_direction_mₑ": {"in the ab plane": 0.35, "along c": 0.34}, "electron_density_of_states_mass_mₑ": 0.34, "effective_density_of_conduction_states_at_300_K_per_cm3": 5.1e+18, "conduction_bottom_at": "Γ", "distance_to_the_next_conduction_band_eV": 1.29, "hole_mass_mₑ": 2.2, "hole_masses_by_direction_mₑ": {"in the ab plane": 2.1, "along c": 2.5}, "hole_density_of_states_mass_mₑ": 6.6, "effective_density_of_valence_states_at_300_K_per_cm3": 4.2e+20, "valence_top_at": "Γ", "distance_to_the_next_valence_band_eV": 0.0}, "structure": {"cell": {"a": 8.166, "c": 20.096}, "sites": [["Na", "3a", 0, 0, 0], ["Na", "3b", 0, 0, 0.5], ["Na", "9d", 0.5, 0, 0.5], ["Li", "9e", 0.5, 0, 0], ["Br", "6c", 0, 0, 0.2559], ["Br", "18h", 0.1624, 0.8376, 0.5876]], "relaxed_in": "r²SCAN", "starting_structure": "a calculated one from the Alexandria database"}, "ground_state": {"method": "r²SCAN", "program": "dft", "energy_above_hull_meV_per_atom": 15, "magnetic_order": "none"}, "notes_on_the_results": {"notes": ["Two bands meet at the valence top, to within 5 meV."]}, "run_times": {"this_property": ["r²SCAN single point with band energies (16 atoms, 3×3×3 k-mesh, bands at 19 k-points): 23 s on 4 vCPUs (Intel Xeon).", "r²SCAN single point with band energies, 5 runs (16 atoms, 3×3×3 k-mesh): from 11 s (bands at 200 k-points) to 31 s (bands at 320 k-points) on 16 vCPUs (Intel Xeon), summing to 1.8 min.", "BoltzTraP2, band interpolation and Boltzmann transport (16 atoms, 12 bands, 572 irreducible k-points): 11 s on 4 vCPUs (AMD EPYC).", "Together these used 30 vCPU-minutes."]}}